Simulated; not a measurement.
{"formula": "GdCuO3", "space_group": "Pnma", "property": "dielectric response", "method": {"name": "r²SCAN finite displacements for the vibrations and the Born charges, by forces and Berry phases, and HSE06 perturbation theory for the electronic permittivity, at 0 K, in its magnetic order", "program": "dft", "known_error": "In our tests of this method on magnetic insulators in which HSE06 gave a value, most of them with a U, the electronic permittivity was typically 5% from the measured one (12 crystals, whose mean errors reached 10%), and the static one typically 7% (15, many measured at room temperature, whose mean errors reached 21%)."}, "notes": ["Perturbation theory here doesn't take r²SCAN with spin, so the electronic permittivity is HSE06's, on the same structure.", "The indices and the reflectance, at normal incidence, hold well below the gap and above the vibrations, and the polarisability is by Clausius and Mossotti's relation. A single permittivity is a mean over directions, and the single index and the reflectance follow from the mean electronic permittivity. The principal indices are listed lowest first, and the birefringence is their spread.", "Tensors have x along a and y in the plane of a and b, and a Born tensor is that of the atom at its site's listed position, with a row for each direction of the field. An element's sites are numbered in the structure's order.", "The listed frequencies are harmonic, at Γ and transverse, with each degenerate set given once. Stability away from Γ wasn't calculated.", "The remaining notes are on the crystal's structure and ground state.", "r²SCAN can choose the wrong magnetic order, or give one to a crystal that really has none."], "caution": "Some of these results are doubtful; see the notes after them.", "structure": {"cell": {"a": 6.292, "b": 7.027, "c": 5.253}, "sites": [["Gd", "4c", 0.1034, 0.25, 0.4747], ["Cu", "4a", 0, 0, 0], ["O", "4c", 0.4608, 0.25, 0.6132], ["O", "8d", 0.1554, 0.5476, 0.7113]], "relaxed_in": "r²SCAN", "starting_structure": "a calculated one from the Open Quantum Materials Database"}, "values": {"static_permittivity": 14.3, "electronic_permittivity": 6.33, "ionic_permittivity": 7.98, "refractive_index": 2.52, "principal_refractive_indices": [2.302, 2.497, 2.732], "birefringence": 0.431, "reflectance_below_the_gap": 0.186, "electronic_polarisability_Å3_per_formula_unit": 8.87, "static_permittivity_tensor": [[11.4, 0, 0], [0, 14.6, 0], [0, 0, 17.0]], "electronic_permittivity_tensor": [[5.3, 0, 0], [0, 7.47, 0], [0, 0, 6.24]], "born_charges_e": [{"site": "Gd", "mean": 3.98, "tensor": [[3.8, 0, -0.32], [0, 3.78, 0], [1.19, 0, 4.37]]}, {"site": "Cu", "mean": 1.94, "tensor": [[1.3, -0.46, -0.27], [-0.57, 2.4, -1.12], [-0.18, 0.3, 2.12]]}, {"site": "O1", "mean": -1.76, "tensor": [[-1.46, 0, 0.37], [0, -2.63, 0], [-0.1, 0, -1.18]]}, {"site": "O2", "mean": -2.08, "tensor": [[-1.82, 0.08, 0.37], [0.2, -1.78, -0.11], [-0.35, 0.11, -2.65]]}], "infrared_active_frequencies_cm-1": [84, 113, 164, 168, 178, 180, 186, 216, 227, 272, 281, 316, 322, 330, 381, 399, 423, 486, 497, 524, 531, 583, 601, 605, 625], "permittivity_that_each_adds": [0.1, 0.0, 0.92, 0.19, 1.87, 0.26, 0.34, 0.35, 0.0, 0.27, 0.02, 0.07, 0.33, 0.85, 0.52, 0.81, 0.23, 0.07, 0.01, 0.07, 0.0, 0.02, 0.28, 0.1, 0.3], "other_optical_frequencies_cm-1": [77, 109, 112, 134, 151, 162, 164, 176, 178, 201, 296, 299, 307, 311, 332, 340, 348, 351, 351, 352, 390, 395, 481, 491, 497, 507, 523, 570, 585, 591, 607, 618], "highest_polar_longitudinal_frequency_cm-1": 673}, "ground_state": {"method": "r²SCAN", "program": "dft", "energy_above_hull_meV_per_atom": 28, "magnetic_order": "antiferromagnetic", "kind_of_order_is_decided_in_this_method": false}, "notes_on_the_results": {"notes": ["Of the 7.98 that the ions add to the mean permittivity, 1.87 comes from the vibration at 178 cm⁻¹ (kinetic energy 41% Cu, 32% Gd and 27% O), 0.92 from that at 164 cm⁻¹ (64% Cu and 26% Gd) and 0.85 from that at 330 cm⁻¹ (86% O and 12% Cu). The lowest vibration that adds 0.1 or more is at 84 cm⁻¹ (65% Gd and 26% Cu), and adds 0.10. The polar vibrations' mean frequency, weighted by what each adds and taken over inverse squares, is 218 cm⁻¹.", "The lowest optical vibration's kinetic energy is 70% Gd and 26% Cu, and the highest one's 83% O and 17% Cu.", "Where the gap without exact exchange is narrow or closed, as it is here, HSE06's electronic permittivity can be far off.", "The structure's symmetry forbids piezoelectricity.", "A comparison in PBEsol, on the crystal relaxed again, gave no result. In PBEsol the least direct gap is only 0.28 eV, under our limit of 0.3 eV, below which the response to a field may not be converged. That relaxation, and any run in PBEsol with phonons or Berry phases, count in this record's times, but not in its values.", "The remaining notes are on the crystal's structure and ground state.", "Learned potentials relaxed some other structures of this formula and put them higher, and DFT didn't calculate them, so one may still be lower.", "The magnetic order is undecided, since the lowest states are too close to rank with confidence.", "In r²SCAN, a gap as narrow as this crystal's is often half the real one, or less."]}, "run_times": {"this_property": ["r²SCAN finite-difference Γ-point phonons with their ground state (20 atoms, 160 k-points, spin-polarised): 15 min on 16 vCPUs (AMD EPYC).", "r²SCAN single point with Berry-phase polarisation, 18 runs (20 atoms, 252 k-points, spin-polarised): 34 to 83 s each on 16 vCPUs (AMD EPYC), summing to 19 min.", "HSE06 single point (20 atoms, 36 k-points, spin-polarised): 63 s on 16 vCPUs (AMD EPYC).", "HSE06 DFPT permittivity and Born charges with their ground state (20 atoms, 36 k-points, further k-points of its own for the field's response, spin-polarised): 10 min on 32 vCPUs (AMD EPYC).", "PBEsol single point, 2 runs (20 atoms, spin-polarised): 23 s (48 k-points) and 48 s (160 k-points) on 4 vCPUs (AMD EPYC).", "PBEsol single point (20 atoms, 192 k-points, spin-polarised): 19 s on 16 vCPUs (AMD EPYC).", "PBEsol relaxation (20 atoms, 72 k-points, spin-polarised, 7 steps): 22 s on 16 vCPUs (AMD EPYC).", "PBEsol single point with band energies, 3 runs (20 atoms, 160 k-points, spin-polarised): from 22 s (bands at 28 k-points) to 40 s (bands at 118 k-points) on 16 vCPUs (AMD EPYC), summing to 91 s.", "Together these used 15 vCPU-hours."]}}